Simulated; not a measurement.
{"formula": "LiLa4AuO8", "space_group": "Cmmm", "property": "infrared spectrum", "method": {"name": "r²SCAN, from the harmonic vibrations at Γ and the Born charges", "program": "dft", "known_error": "In our tests of r²SCAN on 200 measured infrared and Raman lines of 41 crystals, half of the frequencies were within 1.6% and nine in ten within 7%, soft ones worst, but no intensity was compared with a measurement."}, "notes": ["By symmetry, the optical modes are 5Ag + 4B1g + 4B2g + 5B3g, seen in Raman spectra alone; 6B1u + 6B2u + 7B3u, seen in infrared spectra alone; and 2Au, seen in neither.", "Only a few kinds of bond are examined in naming a mode's motion, so it may also stretch others.", "The lines are at their harmonic, transverse frequencies. Stability away from Γ wasn't calculated. Intensities are areas, averaged over directions and for a mole of the formula as it's written. A relative one has the largest as 100, and is null where symmetry forbids the line. Brackets give the direction of the field that is absorbed. Only the main shares of the kinetic energy are given.", "The values leave out spin–orbit coupling.", "The remaining notes are on the crystal's structure and ground state.", "In our tests on compounds of Rh, Ir, Pd, Pt or Au with oxygen or a halogen, the gap in r²SCAN was typically 30 to 50% narrower than HSE06's, which may itself be too wide."], "caution": "Some of these results are doubtful; see the notes after them.", "values": {"infrared_active_lines": 19, "strongest_line_cm-1": 278, "its_intensity_km_per_mol": 2829, "total_intensity_km_per_mol": 11138, "highest_polar_longitudinal_frequency_cm-1": 624, "lines": [{"frequency_cm-1": 90, "symmetry": "B2g", "relative_intensity": null, "raman_active": true, "kinetic_energy": "O 100%", "motion": "turns AuO₄ groups"}, {"frequency_cm-1": 96, "symmetry": "B3u (∥ a)", "relative_intensity": 6, "raman_active": false, "kinetic_energy": "Au 50%, La 35%", "motion": "shifts AuO₄ groups"}, {"frequency_cm-1": 99, "symmetry": "B1u (∥ c)", "relative_intensity": 7, "raman_active": false, "kinetic_energy": "Au 55%, La 27%, O 18%", "motion": "shifts AuO₄ groups"}, {"frequency_cm-1": 103, "symmetry": "B2u (∥ b)", "relative_intensity": 8, "raman_active": false, "kinetic_energy": "Au 68%, La 29%", "motion": "shifts AuO₄ groups"}, {"frequency_cm-1": 104, "symmetry": "B3g", "relative_intensity": null, "raman_active": true, "kinetic_energy": "La 87%"}, {"frequency_cm-1": 122, "symmetry": "B1g", "relative_intensity": null, "raman_active": true, "kinetic_energy": "La 100%"}, {"frequency_cm-1": 123, "symmetry": "B3g", "relative_intensity": null, "raman_active": true, "kinetic_energy": "La 100%"}, {"frequency_cm-1": 123, "symmetry": "B2u (∥ b)", "relative_intensity": 0, "raman_active": false, "kinetic_energy": "La 99%"}, {"frequency_cm-1": 126, "symmetry": "B3u (∥ a)", "relative_intensity": 0, "raman_active": false, "kinetic_energy": "La 87%"}, {"frequency_cm-1": 147, "symmetry": "Ag", "relative_intensity": null, "raman_active": true, "kinetic_energy": "La 99%"}, {"frequency_cm-1": 182, "symmetry": "B1g", "relative_intensity": null, "raman_active": true, "kinetic_energy": "La 77%, O 23%"}, {"frequency_cm-1": 197, "symmetry": "B1u (∥ c)", "relative_intensity": 0, "raman_active": false, "kinetic_energy": "La 90%"}, {"frequency_cm-1": 215, "symmetry": "B3g", "relative_intensity": null, "raman_active": true, "kinetic_energy": "O 87%", "motion": "turns AuO₄ groups"}, {"frequency_cm-1": 226, "symmetry": "Ag", "relative_intensity": null, "raman_active": true, "kinetic_energy": "La 100%"}, {"frequency_cm-1": 254, "symmetry": "B1g", "relative_intensity": null, "raman_active": true, "kinetic_energy": "O 77%, La 23%", "motion": "turns AuO₄ groups"}, {"frequency_cm-1": 261, "symmetry": "Au", "relative_intensity": null, "raman_active": false, "kinetic_energy": "O 100%", "motion": "stretches La–O"}, {"frequency_cm-1": 264, "symmetry": "B2g", "relative_intensity": null, "raman_active": true, "kinetic_energy": "O 100%", "motion": "stretches La–O"}, {"frequency_cm-1": 266, "symmetry": "B2u (∥ b)", "relative_intensity": 66, "raman_active": false, "kinetic_energy": "O 84%", "motion": "bends AuO₄ groups"}, {"frequency_cm-1": 275, "symmetry": "B3u (∥ a)", "relative_intensity": 95, "raman_active": false, "kinetic_energy": "O 85%", "motion": "stretches La–O"}, {"frequency_cm-1": 278, "symmetry": "B1u (∥ c)", "relative_intensity": 100, "raman_active": false, "kinetic_energy": "O 89%", "motion": "stretches La–O"}, {"frequency_cm-1": 287, "symmetry": "B3u (∥ a)", "relative_intensity": 2, "raman_active": false, "kinetic_energy": "O 55%, Li 38%"}, {"frequency_cm-1": 290, "symmetry": "Au", "relative_intensity": null, "raman_active": false, "kinetic_energy": "O 100%", "motion": "bends AuO₄ groups"}, {"frequency_cm-1": 297, "symmetry": "B1u (∥ c)", "relative_intensity": 16, "raman_active": false, "kinetic_energy": "Li 84%"}, {"frequency_cm-1": 298, "symmetry": "B2g", "relative_intensity": null, "raman_active": true, "kinetic_energy": "O 100%", "motion": "stretches La–O"}, {"frequency_cm-1": 304, "symmetry": "B3u (∥ a)", "relative_intensity": 18, "raman_active": false, "kinetic_energy": "O 54%, Li 46%"}, {"frequency_cm-1": 310, "symmetry": "B2u (∥ b)", "relative_intensity": 13, "raman_active": false, "kinetic_energy": "Li 94%"}, {"frequency_cm-1": 315, "symmetry": "B3g", "relative_intensity": null, "raman_active": true, "kinetic_energy": "O 100%", "motion": "stretches La–O"}, {"frequency_cm-1": 321, "symmetry": "B1u (∥ c)", "relative_intensity": 2, "raman_active": false, "kinetic_energy": "O 86%", "motion": "bends AuO₄ groups"}, {"frequency_cm-1": 321, "symmetry": "B3u (∥ a)", "relative_intensity": 3, "raman_active": false, "kinetic_energy": "O 87%", "motion": "bends AuO₄ groups"}, {"frequency_cm-1": 341, "symmetry": "Ag", "relative_intensity": null, "raman_active": true, "kinetic_energy": "O 99%", "motion": "bends AuO₄ groups"}, {"frequency_cm-1": 434, "symmetry": "B1g", "relative_intensity": null, "raman_active": true, "kinetic_energy": "O 100%", "motion": "stretches La–O"}, {"frequency_cm-1": 434, "symmetry": "B3g", "relative_intensity": null, "raman_active": true, "kinetic_energy": "O 100%", "motion": "stretches La–O"}, {"frequency_cm-1": 488, "symmetry": "B2u (∥ b)", "relative_intensity": 11, "raman_active": false, "kinetic_energy": "O 94%", "motion": "stretches La–O"}, {"frequency_cm-1": 531, "symmetry": "B2u (∥ b)", "relative_intensity": 0, "raman_active": false, "kinetic_energy": "O 99%", "motion": "stretches La–O"}, {"frequency_cm-1": 537, "symmetry": "B2g", "relative_intensity": null, "raman_active": true, "kinetic_energy": "O 100%", "motion": "stretches Au–O antisymmetrically"}, {"frequency_cm-1": 543, "symmetry": "Ag", "relative_intensity": null, "raman_active": true, "kinetic_energy": "O 99%", "motion": "stretches La–O"}, {"frequency_cm-1": 552, "symmetry": "B3u (∥ a)", "relative_intensity": 24, "raman_active": false, "kinetic_energy": "O 87%", "motion": "stretches Au–O antisymmetrically"}, {"frequency_cm-1": 552, "symmetry": "B1u (∥ c)", "relative_intensity": 24, "raman_active": false, "kinetic_energy": "O 86%", "motion": "stretches Au–O antisymmetrically"}, {"frequency_cm-1": 612, "symmetry": "Ag", "relative_intensity": null, "raman_active": true, "kinetic_energy": "O 100%", "motion": "stretches Au–O symmetrically"}]}, "structure": {"cell": {"a": 5.753, "b": 12.485, "c": 5.753}, "sites": [["Li", "2a", 0, 0, 0], ["La", "4i", 0, 0.351, 0], ["La", "4j", 0, 0.1496, 0.5], ["Au", "2c", 0.5, 0, 0.5], ["O", "8m", 0.25, 0.25, 0.2493], ["O", "8o", 0.2525, 0, 0.2526]], "relaxed_in": "r²SCAN", "starting_structure": "a measured one from the Crystallography Open Database"}, "ground_state": {"method": "r²SCAN", "program": "dft", "energy_above_hull_meV_per_atom": 0, "magnetic_order": "none"}, "notes_on_the_results": {"notes": ["The second strongest line, at 275 cm⁻¹, is 95% as strong as the strongest, so a small error could make them change places.", "The Born charges, as means over directions and each element's atoms, are 1.49 for Li, 4.09 for La, 1.32 for Au and −2.40 for O. A line's dipole needn't follow from the mean Born charges, since their principal values run from 0.91 to 1.78 for Li, from −0.20 to 2.08 for Au and from −2.89 to −1.86 for O."]}, "run_times": {"this_property": ["r²SCAN DFPT Γ-point phonons, permittivity and Born charges with their ground state (14 atoms, 96 k-points, further k-points of its own for the field's response): 37 s on 16 vCPUs (AMD EPYC)."]}}